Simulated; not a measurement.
{"formula": "VPd6Sb", "space_group": "P4/mmm", "property": "magnetic ground state among collinear orders", "method": {"name": "r²SCAN", "program": "dft", "known_error": "On metals of V to Ni other than oxides and halides in our tests, it told rightly whether a magnet has a net moment or is an antiferromagnet in 82 of 96, made strong magnets' net moments 14% too large on average, and gave moments to 13 of 22 that have no magnetic order. Its competing phases and elements may have used any of our builds. Put on one zero, their energies agreed within 0.13 meV per atom in nine of ten, but about one magnetic run in fifty ended in another state."}, "notes": ["The moments are spins alone, and a site's is that within a sphere whose radius is about 0.4 of its atom's shortest bond.", "The values with spin–orbit coupling rest on a further run, with no atom moved and the spins started along c. All the others leave it out.", "Plain r²SCAN's moments in the antiferromagnetic metals that we tested were about right where the measured ones are large, but 1 to 2 μB too high where those are about 2 μB or less. Plain r²SCAN also gives moments, small or large, to many metals that have no magnetic order."], "caution": "Some of these results are doubtful; see the notes after them.", "structure": {"cell": {"a": 3.954, "c": 7.893}, "sites": [["V", "1a", 0, 0, 0], ["Pd", "1c", 0.5, 0.5, 0], ["Pd", "1d", 0.5, 0.5, 0.5], ["Pd", "4i", 0, 0.5, 0.24], ["Sb", "1b", 0, 0, 0.5]], "relaxed_in": "r²SCAN", "starting_structure": "a calculated one from the Alexandria database"}, "values": {"magnetic_order": "antiferromagnetic", "kind_of_order_is_decided_in_this_method": true, "net_moment_μB_per_formula_unit": 0.0, "site_moments_μB": {"V": [1.89, -1.89], "Sb": [0.03, -0.03]}, "with_spin_orbit": {"sizes_of_spin_moments_μB": {"V": 1.88}}, "without_it_on_the_same_k_points": {"sizes_of_spin_moments_μB": {"V": 1.89}}, "list_of_orders": [{"order": "the ground state's order (spins opposed in all of the V–V pairs at 3.95 Å and none at 7.91 Å)", "energy_meV_per_magnetic_atom": -22}, {"order": "parallel spins", "energy_meV_per_magnetic_atom": 0}, {"order": "spins opposed in all of the V–V pairs at 3.95 Å and all at 7.91 Å", "energy_meV_per_magnetic_atom": 4.9}, {"order": "spins opposed in none of the V–V pairs at 3.95 Å and all at 7.91 Å", "energy_meV_per_magnetic_atom": 15.3}]}, "ground_state": {"method": "r²SCAN", "program": "dft", "energy_above_hull_meV_per_atom": 27}, "notes_on_the_results": {"notes": ["By their coarse meshes of k-points, the list's energies can be several meV off.", "Spins are opposed in all of the V–V pairs at 3.95 Å and in none at 5.59 Å. The spins form alternating (110) layers, 2.8 Å apart.", "This is the lowest state found from seven collinear starts. The list's distances and energies, per V, are from rougher runs with fewer k-points, on the structure relaxed from parallel spins. With the two compared states relaxed and with the full k-points, this state lies 24 meV per V below parallel spins. The list leaves out further states, from +25 up."]}}